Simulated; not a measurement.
{"formula": "PdSe2", "space_group": "C2/c", "property": "electric field gradients and quadrupole couplings", "method": {"name": "r²SCAN", "program": "dft", "known_error": "In our tests on 74 crystals, 83 quadrupole couplings of various elements lay typically 10% from the measured ones, and within 25% four times in five, though small ones can be far off."}, "notes": ["The gradients are for atoms at rest. Vzz is the tensor's principal value of largest size."], "caution": "The crystal's structure or ground state is in some doubt; see the notes after the results.", "values": {"sites": {"Pd": {"Vzz_1e21_V_per_m2": null}, "Se": {"Vzz_1e21_V_per_m2": 32.9, "asymmetry": 0.44, "Vzz_axis": "towards a neighbouring Se"}}}, "structure": {"cell": {"a": 10.95, "b": 4.184, "c": 6.712, "beta": 124.91}, "sites": [["Pd", "4c", 0.25, 0.25, 0], ["Se", "8f", 0.109, 0.1623, 0.556]], "relaxed_in": "r²SCAN", "starting_structure": "a calculated one from the Open Quantum Materials Database"}, "ground_state": {"method": "r²SCAN", "program": "dft", "energy_above_hull_meV_per_atom": 0, "magnetic_order": "none"}, "notes_on_the_results": {"notes": ["In 10²¹ V/m², Vzz comes out as −4.23 (asymmetry 0.78) at Pd. That isn't given as a value, since it's what is left of large parts that cancel, on which our codes have disagreed.", "By Löwdin's projections, Se's p orbital along the axis of Vzz holds 1.13 electrons, and the two across it 1.54 each on average. These counts move charge from anions to cations, so they compare only between sites with like neighbours, and to about 0.03 electron. They can explain a change of tens of percent in a gradient, but no smaller one.", "The remaining notes are on the crystal's structure and ground state.", "In r²SCAN, a gap as narrow as this crystal's is often half the real one, or less."]}, "run_times": {"this_property": ["r²SCAN single point with electric field gradients (6 atoms, 288 k-points): 6 s on 4 vCPUs (AMD EPYC).", "r²SCAN single point (6 atoms, 288 k-points): 8 s on 4 vCPUs (AMD EPYC).", "Together these used 56 vCPU-seconds."]}}